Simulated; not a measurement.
{"formula": "CuCoCrO4", "space_group": "P4_122", "property": "a calculation that gave no result", "of": {"calculation": "magnetocrystalline anisotropy", "settings": {"functional": "r2SCAN", "self-consistent": false}}, "method": {"name": "magnetocrystalline anisotropy, for the crystal as relaxed in r²SCAN+U (U = 3 eV on Cu, 2.3 eV on Co and 1 eV on Cr)", "program": "dft"}, "notes": ["The remaining notes are on the crystal's structure and ground state.", "In our tests on ten oxides and oxychlorides of divalent Cu, the gap in r²SCAN with a U missed measured ones by 0.4 eV on average, and was from 1.0 too narrow to 0.4 too wide.", "r²SCAN+U can choose the wrong magnetic order, or give one to a crystal that really has none.", "Where Cu is beyond divalent, the gap and the moments can be false: r²SCAN with a U gave both to LaCuO₃, whose films are paramagnetic metals (Wang et al., arXiv:2504.07369, 2025)."], "structure": {"cell": {"a": 5.954, "c": 7.646}, "sites": [["Cu", "4c", 0.2478, 0.2478, 0.375], ["Co", "4a", 0, 0.2451, 0], ["Cr", "4b", 0.5, 0.2431, 0], ["O", "8d", 0.0344, 0.2429, 0.751], ["O", "8d", 0.2444, 0.4581, 0.0058]], "relaxed_in": "r²SCAN+U (U = 3 eV on Cu, 2.3 eV on Co and 1 eV on Cr)", "starting_structure": "a calculated one from the Open Quantum Materials Database"}, "ground_state": {"method": "r²SCAN+U", "program": "dft", "energy_above_hull_meV_per_atom": 31, "magnetic_order": "ferrimagnetic"}, "notes_on_the_results": {"notes": ["The anisotropy is not settled, since the spins' response to spin–orbit coupling comes out unstable. An unstable response may be the method's fault, or the calculated collinear order may be no minimum."]}, "run_times": {"this_calculation": ["r²SCAN single point with force-theorem magnetic anisotropy, stopped by an error, 3 runs (28 atoms, 64 k-points, spin-polarised): 2.0 to 3.5 min each on 16 vCPUs (AMD EPYC), summing to 7.6 min."]}}